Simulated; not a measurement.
{"formula": "Li14Cd2O9", "space_group": "P-3", "property": "orbital make-up of the electronic states", "method": {"name": "r²SCAN, with Löwdin's projections of the states", "program": "our DFT code", "known_error": "In our tests on 61 crystals, our DFT code and VASP agreed within 0.05 eV on a centre and 1 point on a share nine times in ten, but another choice of orbitals often changes a share by 10 to 60% of itself, and typically moves a centre by 0.1 eV, or by 0.3 for an early metal's d and 0.7 for a metal's p."}, "notes": ["Our DFT code projects the states on free atoms' orbitals, made orthogonal by Löwdin's method, and our own script averages over energy, so counts and shares are approximate.", "A shell's centre is the mean energy of the middle 80% of its filled states, over all its element's atoms, and its marks are the means around their 10% and 90% points. Its count includes its share of the bonds, so a formally empty shell has one too.", "What a shell has below the lowest energy that is counted, as in the 2s bands of N, O and F, is left out, so its count can be short.", "In our tests against measurement (in arXiv:1505.05245 and arXiv:2007.11150), r²SCAN put the d states of Zn and Cd 1.6 to 3.2 eV too high.", "Energies are from the valence-band top, and states are counted down to −12 eV, or −17 for Cd 4d. A shell may have gaps between its marks, so its centre is a mean and needn't be a level. Weight in a distant band can pull a mark far out, and the centre too.", "The shares of the highest filled and the lowest empty state are means over any states that are degenerate with them. Those within 0.3 eV can differ, since a flatter band nearby can outweigh that state.", "The remaining notes are on the crystal's structure and ground state.", "The gap in r²SCAN is typically 20 to 30% too narrow, by our tests."], "caution": "Some of these results are doubtful; see the notes after them.", "structure": {"cell": {"a": 5.922, "c": 8.126}, "sites": [["Li", "2c", 0, 0, 0.2855], ["Li", "6g", 0.0582, 0.3765, 0.4171], ["Li", "6g", 0.0888, 0.7384, 0.106], ["Cd", "2d", "1/3", "2/3", 0.7671], ["O", "1a", 0, 0, 0], ["O", "2d", "1/3", "2/3", 0.0244], ["O", "6g", 0.0112, 0.3206, 0.6537]], "relaxed_in": "r²SCAN", "starting_structure": "a guess, made by putting other elements into another crystal's structure, and relaxing or resizing it with learned potentials"}, "values": {"filled_shells": {"Cd 4d": {"electrons_per_atom": 10.0, "centre_eV": -6.67, "lower_mark_eV": -6.7, "upper_mark_eV": -5.3}, "O 2p": {"electrons_per_atom": 5.4, "centre_eV": -1.31, "lower_mark_eV": -2.9, "upper_mark_eV": -0.4}}, "shares_within_0.3_eV_of_the_valence_band_top_percent": {"O 2p": 93, "Cd 4d": 5, "the rest": 2}, "shares_within_0.3_eV_of_the_conduction_band_bottom_percent": {"O 2p": 15, "the rest": 85}, "shares_of_the_highest_filled_state_percent": {"O 2p": 94, "Cd 4d": 5, "the rest": 2}, "shares_of_the_lowest_empty_state_percent": {"O 2p": 11, "the rest": 89}}, "ground_state": {"method": "r²SCAN", "program": "our DFT code", "energy_above_hull_meV_per_atom": 88, "magnetic_order": "none"}, "notes_on_the_results": {"notes": ["The rest of the states lies in shells that aren't named, such as most elements' outer s, or in no orbital, as between the atoms. At the conduction-band bottom it is so large that the named shells are a poor description. Most metals' empty p shells aren't projected on, so their neighbours' counts and shares take in part of that weight."]}, "run_times": {"this_property": ["Our DFT code, r²SCAN single point with density of states (25 atoms, 75 k-points, 847-point k-mesh for the density of states): 17 s on 16 vCPUs (Intel Xeon)."]}}